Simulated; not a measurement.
{"formula": "Ni15SnSb4", "space_group": "P4/mmm", "property": "orbital make-up of the electronic states", "method": {"name": "r²SCAN, with Löwdin's projections of the states", "program": "our DFT code", "known_error": "In our tests on 61 crystals, our DFT code and VASP agreed within 0.05 eV on a centre and 1 point on a share nine times in ten, but another choice of orbitals often changes a share by 10 to 60% of itself, and typically moves a centre by 0.1 eV, or by 0.3 for an early metal's d and 0.7 for a metal's p."}, "notes": ["Our DFT code projects the states on free atoms' orbitals, made orthogonal by Löwdin's method, and our own script averages over energy, so counts and shares are approximate.", "A shell's centre is the mean energy of the middle 80% of its filled states, over all its element's atoms, and its marks are the means around their 10% and 90% points. Its count includes its share of the bonds, so a formally empty shell has one too.", "Energies are from the Fermi level, and states are counted down to −12 eV, or −17 for Sn 5s, Sn 5p, Sb 5s and Sb 5p. A shell may have gaps between its marks, so its centre is a mean and needn't be a level. Weight in a distant band can pull a mark far out, and the centre too.", "Densities of states are of both spins, and are converged to about 5%, except beside narrow peaks and in dips. Those at the Fermi level are averaged over about 0.1 eV, so beside a steep edge they take in its tail.", "The rest of the states lies in shells that aren't named, such as most elements' outer s, or in no orbital, as between the atoms. Most metals' empty p shells aren't projected on, so their neighbours' counts and shares take in part of that weight.", "These states are calculated without spin–orbit coupling, which would split Sb 5p and Sn 5p."], "structure": {"cell": {"a": 3.69, "c": 18.459}, "sites": [["Ni", "1a", 0, 0, 0], ["Ni", "2e", 0, 0.5, 0.5], ["Ni", "2g", 0, 0, 0.2007], ["Ni", "2g", 0, 0, 0.3999], ["Ni", "4i", 0, 0.5, 0.1007], ["Ni", "4i", 0, 0.5, 0.3], ["Sn", "1c", 0.5, 0.5, 0], ["Sb", "2h", 0.5, 0.5, 0.1995], ["Sb", "2h", 0.5, 0.5, 0.4]], "relaxed_in": "r²SCAN", "starting_structure": "a calculated one from the Alexandria database"}, "values": {"filled_shells": {"Ni 3d": {"electrons_per_atom": 8.9, "centre_eV": -2.05, "lower_mark_eV": -3.9, "upper_mark_eV": -0.8}, "Sn 5s": {"electrons_per_atom": 1.5, "centre_eV": -8.82, "lower_mark_eV": -10.8, "upper_mark_eV": -3.5}, "Sn 5p": {"electrons_per_atom": 3.0, "centre_eV": -4.74, "lower_mark_eV": -7.5, "upper_mark_eV": -2.3}, "Sb 5s": {"electrons_per_atom": 1.6, "centre_eV": -11.13, "lower_mark_eV": -12.8, "upper_mark_eV": -4.7}, "Sb 5p": {"electrons_per_atom": 3.5, "centre_eV": -5.52, "lower_mark_eV": -7.7, "upper_mark_eV": -2.6}}, "states_at_the_fermi_level_per_eV_per_atom": 0.82, "mean_states_per_eV_per_atom_in_ranges_from_the_fermi_level": {"−1.5 to 0 eV": 1.68, "−0.3 to 0 eV": 0.49, "0 to 0.3 eV": 0.86, "0 to 1.5 eV": 0.48}, "shares_at_the_fermi_level_percent": {"Ni 3d": 80, "Sb 5p": 14, "Sn 5p": 2, "the rest": 4}, "states_at_the_fermi_level_per_eV_per_atom_of_its_element": {"Ni 3d": 0.87, "Sn 5s": 0.018, "Sn 5p": 0.27, "Sb 5s": 0.019, "Sb 5p": 0.57}}, "ground_state": {"method": "r²SCAN", "program": "our DFT code", "energy_above_hull_meV_per_atom": 29, "magnetic_order": "none"}, "notes_on_the_results": {"notes": ["Within 1.5 eV of the Fermi level the density of states, per eV and atom and averaged over about 0.1 eV, is highest (4.44) at the lower end of that range. Within 1.5 eV of the Fermi level it is lowest (0.29) at +1.35 eV."]}, "run_times": {"this_property": ["Our DFT code, r²SCAN single point with density of states (20 atoms, 300 k-points, 1,296-point k-mesh for the density of states): 2.9 min on 16 vCPUs (Intel Xeon)."]}}